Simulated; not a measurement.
{"material": "amorphous SiO₂/largely crystalline HfO₂ with an oxide layer of 75% Ta and 25% B", "family": "dipole layers between amorphous silica and largely crystalline hafnia", "design": {"dopant": "Ta", "codopant": "B", "share": 25}, "added_cations_1e14_per_cm2": {"B": 1.81, "Ta": 5.44}, "method": "Learned potentials made this structure. NEP89 quenched the two films, and PET-MAD relaxed them, and then, with every mass set to 25 u, melted the middle of the stack at 5000 K, held it at 3200 K for 4.5 ps, cooled it to 1400 K in 9 ps and then to 100 K, and relaxed it. r²SCAN at 500 eV (PAW, Γ point, dipole correction) then relaxed it for up to 12 steps, towards 0.12 eV/Å. Atoms tagged 0 stayed where the potentials put them, and those tagged 2 moved as one body. The undoped stacks' and crystalline oxides' values were calculated beforehand in the DFT code, with the same PAW files. A threshold shift is the vacuum step of a blank, which is the same stack with a layer of HfO₂, less this stack's.", "check_against_measurements": "This method missed its check: for six elements, differences between mean shifts were 0.32 V off, where 0.25 was allowed and predicting no change gives 0.44. That supports a large change's direction, and not its size. The other quantities are unchecked.", "limits": "There is no silicon channel, gate metal or fixed charge, and the layer was put at the interface by hand. The potentials have no explicit long-range electrostatics. PET-MAD's energies favour large dipoles more than r²SCAN's do, so it probably exaggerates differences between layers. The slab's free faces can set its gap. The melt's height is fixed by an assumed volume for each oxide, which the added thickness mostly repeats.", "note": "This is one small glass. Its step scatters from glass to glass by 0.6 to 1.2 V, depending on the layer, so only the mean of many is a prediction. A state's shares are as the DFT code divides it among the atoms, and another division would give other shares.", "zero_of_the_shifts": "The blank only adds HfO₂ to HfO₂, which should shift nothing, yet its vacuum step lies 0.26 ± 0.05 V from that of the stack with no layer, for an unknown cause. So the zero of these shifts is unsure by about that much, and those from the blank were mostly more negative than the measured ones. This layer's mean shift is negative from the blank and positive from the stack with no layer, so the calculation doesn't show which way it moves a threshold.", "threshold_shift_of_all_cells_V": {"mean": -0.189, "standard_error": 0.071, "cells": 127, "mean_from_the_stack_with_no_layer": 0.075}, "r2SCAN": {"vacuum_step_hafnia_less_silica_eV": -1.472, "slab_gap_eV": 3.475, "highest_filled_state_shares": {"O": 0.94, "Si": 0.0, "Hf": 0.03, "Ta": 0.02, "B": 0.0}, "lowest_empty_state_shares": {"O": 0.35, "Si": 0.0, "Hf": 0.07, "Ta": 0.58, "B": 0.0}, "threshold_shift_V": -0.455, "largest_force_left_eV_per_angstrom": 0.103, "dopants": {"B": {"effective_coordination_number": 2.99, "oxygen_bond_angstrom": 1.358, "share_of_its_oxygens_on_Si": 0.67, "share_of_its_oxygens_on_Hf": 0.17}, "Ta": {"effective_coordination_number": 5.23, "oxygen_bond_angstrom": 1.948, "share_of_its_oxygens_on_Si": 0.17, "share_of_its_oxygens_on_Hf": 0.72}}, "Si_O_Si_bridges": 43, "oxygens_on_one_Si": 10, "O_O_bonds": 0}, "structure_from_the_learned_potentials": {"cell_angstrom": [10.5, 10.5, 29.0], "elements": "O O O O Si O O Si Si Si O O Si O O O O Si Si O O O O O Si Si O Si O O O O O Si Si Si O Si Si Si Si O O O O O O Si O O O O O O O O O O Si Si Si O O Si O O Si O O O Si O O O O O Hf O O Hf O O O O Hf O O O O O O O Hf O Hf O Hf O O Hf O O Hf Hf Hf Hf O Hf Hf O O Hf O O Hf O O O O O O Hf Hf O Hf O O O O O Hf Hf Hf O O Hf O Hf O O Hf O O O O Ta Ta B Ta Ta O O O O O O O O O Ta O O O B O O O O O Ta", "tags": "10110100000110001001000101100101011111111000110110010101111011101001000121111222212212211111221112221112111221121212212121112112121222221221122211111111111111111111111111", "positions_angstrom": [[2.58, 6.822, 10.168], [8.428, 9.501, 7.155], [1.377, 2.612, 9.246], [1.086, 7.338, 12.213], [6.46, 1.243, 5.678], [7.519, 0.612, 16.061], [7.334, 5.438, 5.396], [0.918, 10.482, 6.193], [5.293, 10.36, 7.923], [8.407, 6.592, 5.854], [3.147, 2.494, 5.762], [7.082, 3.837, 10.731], [7.578, 7.894, 10.968], [2.041, 4.934, 5.732], [6.105, 4.55, 7.645], [6.341, 0.931, 7.271], [4.723, 10.315, 9.526], [0.314, 2.493, 8.005], [7.405, 8.448, 7.85], [1.992, 10.072, 9.418], [0.814, 1.424, 6.915], [8.409, 8.034, 5.023], [5.873, 8.886, 7.462], [4.868, 5.067, 9.998], [0.693, 5.272, 6.6], [6.571, 9.389, 13.486], [4.12, 1.667, 13.521], [3.574, 0.929, 5.807], [9.287, 2.164, 8.398], [5.354, 2.634, 9.235], [3.861, 0.274, 7.282], [6.819, 8.921, 11.948], [2.281, 0.068, 5.295], [0.598, 9.47, 8.945], [2.645, 7.521, 11.685], [10.251, 6.528, 11.69], [6.145, 3.221, 14.707], [1.152, 6.599, 9.386], [9.213, 1.256, 9.783], [6.194, 4.694, 14.078], [3.27, 10.271, 10.349], [7.872, 6.982, 7.346], [10.147, 10.115, 5.244], [5.003, 0.852, 5.009], [0.653, 0.915, 20.099], [0.349, 7.999, 9.46], [0.218, 3.897, 7.264], [6.438, 2.371, 10.439], [2.705, 1.161, 11.076], [9.927, 5.966, 5.828], [1.153, 6.205, 7.827], [6.809, 6.478, 11.007], [7.592, 0.254, 5.018], [7.673, 5.311, 13.992], [3.555, 4.084, 7.772], [7.658, 1.31, 10.217], [3.599, 6.939, 12.846], [5.552, 1.895, 11.69], [1.38, 2.134, 10.804], [6.264, 4.364, 6.014], [6.078, 5.075, 11.11], [9.79, 10.302, 9.384], [0.202, 5.69, 10.343], [4.898, 4.13, 8.686], [10.294, 1.692, 10.96], [6.743, 2.852, 5.564], [3.355, 4.049, 6.147], [1.67, 3.172, 12.048], [0.94, 9.397, 7.397], [4.732, 4.597, 5.458], [8.635, 9.6, 5.546], [7.519, 8.484, 9.458], [4.557, 9.563, 22.176], [3.195, 9.452, 18.324], [5.202, 5.663, 14.946], [8.386, 4.232, 20.284], [6.815, 2.382, 16.383], [7.326, 0.817, 23.936], [2.028, 9.562, 21.97], [0.786, 2.564, 23.558], [7.326, 7.82, 23.947], [3.279, 6.071, 18.417], [7.325, 4.312, 23.942], [4.882, 4.318, 23.984], [1.667, 3.09, 16.504], [4.882, 7.812, 23.987], [4.561, 2.566, 22.171], [4.519, 7.719, 16.626], [8.428, 0.762, 20.377], [0.65, 4.448, 19.639], [5.852, 4.345, 20.304], [8.364, 7.846, 20.343], [6.031, 2.564, 23.565], [9.804, 9.563, 22.179], [4.525, 4.408, 18.786], [2.983, 3.093, 18.078], [7.084, 2.631, 19.913], [4.884, 0.816, 23.987], [7.277, 6.072, 21.987], [6.029, 9.563, 23.568], [3.157, 4.281, 20.347], [0.638, 7.794, 20.265], [9.461, 4.172, 17.986], [0.78, 6.064, 23.561], [1.763, 2.714, 19.803], [1.816, 9.535, 19.877], [0.503, 2.387, 18.119], [3.443, 7.814, 22.456], [6.025, 6.065, 23.568], [0.455, 4.538, 16.645], [9.736, 6.175, 14.814], [8.69, 7.816, 22.469], [8.487, 2.297, 18.473], [7.275, 9.565, 21.983], [7.146, 5.998, 19.883], [4.56, 6.066, 22.168], [10.138, 4.318, 23.989], [9.918, 0.62, 16.769], [2.079, 7.817, 23.934], [5.948, 3.069, 18.165], [9.806, 6.068, 22.175], [1.73, 6.156, 19.756], [7.046, 9.568, 19.885], [3.2, 0.922, 20.041], [3.446, 4.315, 22.453], [5.886, 0.86, 19.824], [2.831, 3.958, 14.938], [2.032, 2.566, 21.97], [8.421, 9.719, 18.427], [2.079, 4.311, 23.927], [0.454, 7.261, 15.851], [3.448, 0.814, 22.453], [8.694, 4.316, 22.468], [10.139, 0.816, 23.987], [9.808, 2.568, 22.175], [0.784, 9.562, 23.56], [8.675, 6.0, 18.516], [8.696, 0.815, 22.465], [2.079, 0.812, 23.924], [3.224, 7.84, 20.226], [9.661, 7.878, 18.73], [2.03, 6.07, 21.974], [10.137, 7.812, 23.991], [7.281, 2.57, 21.981], [7.936, 9.203, 14.309], [9.776, 0.766, 18.667], [2.569, 2.672, 13.672], [8.998, 5.617, 13.851], [4.16, 7.206, 14.754], [4.483, 0.423, 18.488], [4.754, 1.221, 16.908], [5.665, 9.415, 18.298], [0.071, 9.098, 15.133], [8.225, 3.779, 16.525], [9.089, 7.645, 11.464], [5.519, 4.733, 12.585], [9.058, 7.988, 16.764], [5.334, 8.574, 14.149], [0.751, 6.876, 17.901], [4.532, 7.654, 18.514], [1.456, 1.823, 14.846], [5.901, 7.762, 20.007], [9.61, 5.388, 12.634], [5.316, 1.339, 12.901], [2.342, 7.134, 15.226], [5.736, 6.022, 18.325], [0.383, 9.57, 18.5], [6.14, 0.446, 13.464], [3.228, 9.054, 11.431], [8.922, 9.688, 15.899]]}, "structure_after_r2SCAN": {"cell_angstrom": [10.5, 10.5, 29.0], "elements": "O O O O Si O O Si Si Si O O Si O O O O Si Si O O O O O Si Si O Si O O O O O Si Si Si O Si Si Si Si O O O O O O Si O O O O O O O O O O Si Si Si O O Si O O Si O O O Si O O O O O Hf O O Hf O O O O Hf O O O O O O O Hf O Hf O Hf O O Hf O O Hf Hf Hf Hf O Hf Hf O O Hf O O Hf O O O O O O Hf Hf O Hf O O O O O Hf Hf Hf O O Hf O Hf O O Hf O O O O Ta Ta B Ta Ta O O O O O O O O O Ta O O O B O O O O O Ta", "tags": "10110100000110001001000101100101011111111000110110010101111011101001000121111222212212211111221112221112111221121212212121112112121222221221122211111111111111111111111111", "positions_angstrom": [[2.613, 6.826, 10.144], [8.428, 9.501, 7.155], [1.372, 2.622, 9.248], [1.117, 7.323, 12.195], [6.46, 1.243, 5.678], [7.694, 0.877, 15.865], [7.334, 5.438, 5.396], [0.918, 10.482, 6.193], [5.293, 10.36, 7.923], [8.407, 6.592, 5.854], [3.147, 2.494, 5.762], [7.094, 3.881, 10.694], [7.622, 7.914, 10.943], [2.041, 4.934, 5.732], [6.105, 4.55, 7.645], [6.341, 0.931, 7.271], [4.707, 10.346, 9.526], [0.314, 2.493, 8.005], [7.405, 8.448, 7.85], [1.96, 10.197, 9.407], [0.814, 1.424, 6.915], [8.409, 8.034, 5.023], [5.873, 8.886, 7.462], [4.865, 5.085, 9.979], [0.693, 5.272, 6.6], [6.636, 9.501, 13.432], [4.226, 1.596, 13.562], [3.574, 0.929, 5.807], [9.287, 2.164, 8.398], [5.354, 2.639, 9.22], [3.861, 0.274, 7.282], [6.893, 8.94, 11.935], [2.281, 0.068, 5.295], [0.599, 9.508, 8.945], [2.663, 7.54, 11.647], [10.282, 6.518, 11.663], [6.2, 3.397, 14.65], [1.182, 6.618, 9.372], [9.2, 1.265, 9.784], [6.214, 4.87, 14.023], [3.248, 10.322, 10.341], [7.872, 6.982, 7.346], [10.147, 10.115, 5.244], [5.003, 0.852, 5.009], [0.782, 1.154, 19.961], [0.411, 8.033, 9.476], [0.218, 3.897, 7.264], [6.442, 2.415, 10.424], [2.691, 1.198, 11.13], [9.927, 5.966, 5.828], [1.153, 6.205, 7.827], [6.835, 6.514, 10.926], [7.592, 0.254, 5.018], [7.673, 5.526, 13.93], [3.555, 4.084, 7.772], [7.644, 1.333, 10.22], [3.661, 6.995, 12.784], [5.506, 2.024, 11.672], [1.355, 2.167, 10.81], [6.264, 4.364, 6.014], [6.095, 5.123, 11.062], [9.773, 10.308, 9.385], [0.23, 5.697, 10.314], [4.898, 4.13, 8.686], [10.279, 1.704, 10.961], [6.743, 2.852, 5.564], [3.355, 4.049, 6.147], [1.655, 3.224, 12.025], [0.94, 9.397, 7.397], [4.732, 4.597, 5.458], [8.635, 9.6, 5.546], [7.55, 8.528, 9.448], [4.689, 9.802, 22.031], [3.305, 9.728, 18.179], [5.235, 5.844, 14.899], [8.515, 4.443, 20.119], [6.942, 2.593, 16.296], [7.458, 1.056, 23.791], [2.16, 9.8, 21.825], [0.918, 2.802, 23.413], [7.457, 8.058, 23.802], [3.398, 6.299, 18.284], [7.457, 4.551, 23.797], [5.014, 4.556, 23.839], [1.764, 3.252, 16.351], [5.014, 8.05, 23.842], [4.693, 2.804, 22.026], [4.616, 7.946, 16.519], [8.571, 0.991, 20.224], [0.776, 4.681, 19.515], [5.977, 4.585, 20.17], [8.492, 8.096, 20.207], [6.162, 2.803, 23.42], [9.936, 9.802, 22.034], [4.639, 4.638, 18.652], [3.087, 3.302, 17.924], [7.198, 2.865, 19.774], [5.016, 1.055, 23.842], [7.409, 6.311, 21.842], [6.161, 9.802, 23.423], [3.284, 4.508, 20.203], [0.779, 8.02, 20.137], [9.561, 4.402, 17.831], [0.912, 6.303, 23.416], [1.881, 2.952, 19.666], [1.947, 9.778, 19.736], [0.584, 2.627, 18.006], [3.574, 8.053, 22.311], [6.157, 6.304, 23.423], [0.561, 4.713, 16.469], [9.757, 6.374, 14.711], [8.822, 8.054, 22.324], [8.553, 2.5, 18.283], [7.407, 9.804, 21.838], [7.26, 6.23, 19.741], [4.691, 6.305, 22.023], [10.27, 4.556, 23.844], [10.071, 0.824, 16.646], [2.211, 8.056, 23.789], [6.026, 3.267, 18.065], [9.938, 6.306, 22.03], [1.854, 6.379, 19.606], [7.172, 9.793, 19.738], [3.334, 1.172, 19.916], [3.577, 4.554, 22.308], [6.024, 1.08, 19.695], [2.948, 3.989, 14.764], [2.164, 2.805, 21.825], [8.517, 9.953, 18.25], [2.211, 4.55, 23.782], [0.497, 7.458, 15.71], [3.579, 1.053, 22.308], [8.825, 4.555, 22.322], [10.271, 1.054, 23.842], [9.94, 2.806, 22.03], [0.916, 9.8, 23.415], [8.791, 6.236, 18.397], [8.828, 1.054, 22.32], [2.211, 1.051, 23.779], [3.361, 8.088, 20.072], [9.8, 8.093, 18.62], [2.161, 6.309, 21.829], [10.268, 8.051, 23.846], [7.413, 2.809, 21.836], [7.93, 9.244, 14.341], [9.895, 1.001, 18.534], [2.67, 2.639, 13.562], [9.01, 5.744, 13.795], [4.21, 7.396, 14.664], [4.617, 0.672, 18.349], [4.929, 1.42, 16.751], [5.78, 9.643, 18.178], [0.129, 9.305, 14.96], [8.285, 4.082, 16.409], [9.128, 7.641, 11.437], [5.532, 4.846, 12.544], [9.208, 8.208, 16.665], [5.294, 8.812, 14.027], [0.857, 7.062, 17.768], [4.658, 7.887, 18.393], [1.555, 1.88, 14.794], [6.034, 7.99, 19.88], [9.637, 5.389, 12.614], [5.398, 1.403, 12.872], [2.4, 7.368, 15.135], [5.854, 6.251, 18.196], [0.49, 9.794, 18.399], [6.367, 0.586, 13.314], [3.176, 9.089, 11.389], [9.03, 9.903, 15.795]]}, "run_times": ["melt and quench of 2 cells with the learned potential PET-MAD, 64 runs (170 atoms): 2,229 to 7,857 s each on 4 vCPUs (AMD EPYC, Intel Xeon).", "r²SCAN relaxation, 128 runs (170 atoms): 117 to 1,176 s each on 16 vCPUs (AMD EPYC, Intel Xeon).", "HSE06 single point, 4 runs (170 atoms): 427 to 1,407 s each on 16 vCPUs (AMD EPYC, Intel Xeon)."]}